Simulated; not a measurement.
{"formula": "KFeAuI5", "space_group": "C2/c", "property": "Bader charges", "method": {"name": "r²SCAN+U+rVV10 (U = 2.5 eV on Fe), with Bader's analysis of the density", "program": "our DFT code", "known_error": "In our tests on over 100 crystals, our DFT code's and VASP's mean charges of an element differed by 0.01 e in the median, and by about 0.3 e at most, in perchlorates, where our DFT code's match a calculation with all the electrons."}, "notes": ["Sites are numbered by element in the order of the structure's list, and are given only where an element's atoms differ by 0.05 e or more.", "A Bader charge is not an oxidation state: in a salt it's usually smaller, and in an alloy it also counts how the atoms share the space.", "Our own script averages the atoms' charges, and gives any maximum of the density on a bond between two like atoms of a non-metal or metalloid to those atoms.", "The values leave out spin–orbit coupling.", "The remaining notes are on the crystal's structure and ground state.", "In our tests on five chlorides and bromides, the gap in r²SCAN with a U was up to 1.5 eV too narrow.", "r²SCAN+U+rVV10 can choose the wrong magnetic order, or give one to a crystal that really has none."], "structure": {"cell": {"a": 10.677, "b": 19.016, "c": 7.774, "beta": 125.81}, "sites": [["K", "4e", 0, 0.4142, 0.25], ["Fe", "4e", 0, 0.6609, 0.25], ["Au", "4a", 0, 0, 0], ["I", "4e", 0, 0.0913, 0.25], ["I", "8f", 0.1147, 0.2674, 0.5988], ["I", "8f", 0.2101, 0.4242, 0.0347]], "relaxed_in": "r²SCAN+U+rVV10 (U = 2.5 eV on Fe)", "starting_structure": "a calculated one from the Alexandria database"}, "values": {"mean_charges_e": {"K": 0.85, "Fe": 1.11, "Au": 0.02, "I": -0.4}, "charges_of_unlike_sites_e": {"I1": -0.05, "I2": -0.47, "I3": -0.49}, "mean_basin_volumes_Å3": {"K": 24.0, "Fe": 14.2, "Au": 28.8, "I": 50.1}}, "ground_state": {"method": "r²SCAN+U+rVV10", "program": "our DFT code", "energy_above_hull_meV_per_atom": 88, "magnetic_order": "antiferromagnetic"}, "run_times": {"this_property": ["Our DFT code, r²SCAN+U+rVV10 single point with Bader charges (16 atoms, 60 k-points, spin-polarised): 2.8 min on 16 vCPUs (Intel Xeon)."]}}